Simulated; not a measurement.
{"material": "β-AlGaO₃/β-Al₀.₂₅Ga₁.₇₅O₃ on β-Ga₂O₃(010)", "family": "junctions of β-Ga₂O₃'s alloys", "design": {"substrate": "beta-Ga2O3", "face": "010", "first": "beta-AlGaO3", "second": "beta-Al0.25Ga1.75O3"}, "junction": "β-AlGaO₃/β-Al₀.₂₅Ga₁.₇₅O₃ on β-Ga₂O₃(010)", "structure": "β-gallia", "substrate": "β-Ga₂O₃", "face": "(010)", "method": {"program": "dft", "version": "0.2.0 for most permittivities and relaxations of superlattices", "settings": "PAW at 520 eV. Each layer is relaxed in r²SCAN as a strained bulk crystal. Its band edges are those of a dielectric-dependent hybrid, which is PBE0 with its share of exact exchange set once to the inverse of the layer's electronic permittivity in r²SCAN. r²SCAN adds the shifts from a finer k-mesh and from spin–orbit coupling. The potentials at the atoms of an r²SCAN superlattice line up the two layers, whose middles are held while the interfaces relax, and the barriers are the mean of its two interfaces'."}, "check_against_measurements": {"summary": "The barrier for electrons was compared with 10 measured junctions of β-(Al,Ga)₂O₃ on β-Ga₂O₃ (Bhuiyan et al., 2020, 2021 and 2023; Wakabayashi et al., 2018), each a valence offset from photoemission plus measured gaps, with up to 52% Al, which was rounded to eighths. Its mean error was 0.07 eV in a value and 0.12 eV in a change between two junctions, but nine of the ten come from one laboratory and are uncertain by 0.15 to 0.2 eV, and four are on (100), which isn't offered here since its calculated value depends by up to 0.2 eV on where the alloy's cell is cut. The barrier for holes, on which the type of alignment rests, failed its check, and the face's effect, alloys with In or more Al, other substrates and the gaps are unchecked.", "properties": {"barrier for electrons": {"bar": "met", "least_change_taken_as_resolved": "0.2 eV"}}, "failed": {"barrier for holes": "an error in a change of 0.133 eV, against a bar of 0.06 and 0.125 for predicting no change"}}, "warnings": "An alloy is one small ordered cell, the interfaces are undoped, and the atoms don't vibrate. Whether a layer could be grown, or would relax its strain, separate or take another structure, is untested.", "definitions": "The barrier for electrons is the second layer's conduction edge less the first's, and that for holes is the first's valence edge less the second's. Of the four methods, the last is the result, and the only one that the check against measurements speaks of. The substrate only sets the lattice in the plane. Strain is positive under tension, against a lattice that in an alloy is interpolated linearly between calculated ones.", "barriers_from_the_first_layer_into_the_second_eV": {"r²SCAN": {"electrons": -0.755, "holes": 0.171}, "HSE06": {"electrons": -0.723, "holes": 0.133}, "dielectric-dependent hybrid": {"electrons": -0.825, "holes": -0.052}, "that hybrid with spin–orbit coupling": {"electrons": -0.825, "holes": -0.052}}, "calculated_alignment": "between straddling and staggered, as one barrier is under 0.1 eV", "layers": [{"material": "β-AlGaO₃", "is_an_ordered_model_of_an_alloy": true, "strains_along_the_cell_vectors_in_the_plane_percent": [1.66, 1.85], "principal_strains_in_the_plane_percent": [1.64, 1.93], "strain_along_the_growth_percent": -1.58, "mean_bonds_A": {"Al–O": 1.942, "Ga–O in tetrahedra": 1.854}, "electronic_permittivity_r2scan": 3.37, "share_of_exact_exchange": 0.297, "orbitals_of_the_edges_r2scan": {"valence": {"O 2p": 0.981, "Ga 4p": 0.008}, "conduction": {"O 2s": 0.3, "O 2p": 0.061, "Al 3s": 0.198, "Ga 4s": 0.422, "Ga 4p": 0.018}}, "gap_eV": {"r²SCAN": 3.737, "HSE06": 4.881, "dielectric-dependent hybrid": 6.115, "that hybrid with spin–orbit coupling": 6.116}, "structure_before_relaxing_A": {"symbols": ["O", "O", "O", "O", "O", "O", "O", "O", "O", "O", "O", "O", "Al", "Al", "Al", "Al", "Ga", "Ga", "Ga", "Ga"], "cell": [[5.809, 0.0, 0.0], [-2.925066, 11.899769, 0.0], [0.0, 0.0, 2.942612]], "positions": [[0.156354, 1.963462, 0.0], [2.764431, 2.05866, 0.0], [0.04208, 5.902285, 0.0], [2.841854, 5.997484, 0.0], [0.119503, 9.841109, 0.0], [2.72758, 9.936307, 0.0], [4.304387, 0.047599, 1.471306], [1.582036, 3.891225, 1.471306], [4.190113, 3.986423, 1.471306], [-1.306179, 7.913346, 1.471306], [1.301898, 8.008545, 1.471306], [-1.420453, 11.85217, 1.471306], [2.990452, 4.045922, 0.0], [-0.106518, 7.853848, 0.0], [1.356015, 1.903963, 1.471306], [1.527919, 9.995806, 1.471306], [4.354899, 1.070979, 0.0], [-1.470965, 10.82879, 0.0], [-0.008432, 4.878905, 1.471306], [2.892366, 7.020864, 1.471306]]}, "structure_after_relaxing_A": {"symbols": ["O", "O", "O", "O", "O", "O", "O", "O", "O", "O", "O", "O", "Al", "Al", "Al", "Al", "Ga", "Ga", "Ga", "Ga"], "cell": [[5.809, 0.0, 0.0], [-2.925066, 11.899769, 0.0], [0.0, 0.0, 2.927117]], "positions": [[0.203395, 1.934882, 0.0], [2.757639, 2.091436, -0.0], [0.047462, 5.9645, 0.0], [2.836473, 5.935269, 0.0], [0.126295, 9.808333, 0.0], [2.680539, 9.964887, 0.0], [4.299005, -0.014615, 1.463558], [1.588828, 3.858448, 1.463558], [4.143072, 4.015002, 1.463558], [-1.259138, 7.884767, 1.463558], [1.295106, 8.041321, 1.463558], [-1.415071, 11.914385, 1.463558], [2.954693, 4.054115, 0.0], [-0.070759, 7.845654, -0.0], [1.391774, 1.89577, 1.463558], [1.49216, 10.003999, 1.463558], [4.36664, 1.090225, 0.0], [-1.482705, 10.809544, 0.0], [-0.020172, 4.85966, 1.463558], [2.904107, 7.040109, 1.463558]]}}, {"material": "β-Al₀.₂₅Ga₁.₇₅O₃", "is_an_ordered_model_of_an_alloy": true, "strains_along_the_cell_vectors_in_the_plane_percent": [0.41, 0.46], "principal_strains_in_the_plane_percent": [0.41, 0.48], "strain_along_the_growth_percent": -0.43, "mean_bonds_A": {"Al–O": 1.945, "Ga–O": 1.997, "Ga–O in tetrahedra": 1.846}, "electronic_permittivity_r2scan": 3.67, "share_of_exact_exchange": 0.272, "orbitals_of_the_edges_r2scan": {"valence": {"O 2p": 0.985, "Ga 4p": 0.006, "Ga 3d": 0.006}, "conduction": {"O 2s": 0.312, "O 2p": 0.026, "Al 3s": 0.039, "Ga 4s": 0.607, "Ga 4p": 0.015}}, "gap_eV": {"r²SCAN": 3.154, "HSE06": 4.292, "dielectric-dependent hybrid": 5.239, "that hybrid with spin–orbit coupling": 5.24}, "structure_before_relaxing_A": {"symbols": ["O", "O", "O", "O", "O", "O", "O", "O", "O", "O", "O", "O", "Al", "Ga", "Ga", "Ga", "Ga", "Ga", "Ga", "Ga"], "cell": [[5.809, 0.0, 0.0], [-2.925066, 11.899769, 0.0], [0.0, 0.0, 3.014985]], "positions": [[0.156354, 1.963462, 0.0], [2.764431, 2.05866, 0.0], [0.04208, 5.902285, 0.0], [2.841854, 5.997484, 0.0], [0.119503, 9.841109, 0.0], [2.72758, 9.936307, 0.0], [4.304387, 0.047599, 1.507493], [1.582036, 3.891225, 1.507493], [4.190113, 3.986423, 1.507493], [-1.306179, 7.913346, 1.507493], [1.301898, 8.008545, 1.507493], [-1.420453, 11.85217, 1.507493], [2.990452, 4.045922, 0.0], [-0.106518, 7.853848, 0.0], [1.356015, 1.903963, 1.507493], [1.527919, 9.995806, 1.507493], [4.354899, 1.070979, 0.0], [-1.470965, 10.82879, 0.0], [-0.008432, 4.878905, 1.507493], [2.892366, 7.020864, 1.507493]]}, "structure_after_relaxing_A": {"symbols": ["O", "O", "O", "O", "O", "O", "O", "O", "O", "O", "O", "O", "Al", "Ga", "Ga", "Ga", "Ga", "Ga", "Ga", "Ga"], "cell": [[5.809, 0.0, 0.0], [-2.925066, 11.899769, 0.0], [0.0, 0.0, 3.009877]], "positions": [[0.160487, 1.993425, 0.0], [2.79136, 2.129432, 0.0], [0.03143, 5.880489, 0.0], [2.842587, 5.92308, 0.0], [0.115785, 9.829417, 0.0], [2.735962, 9.956781, 0.0], [4.311138, 0.058715, 1.504938], [1.615019, 3.909708, 1.504938], [4.132336, 4.01775, 1.504938], [-1.324289, 7.877501, 1.504938], [1.308981, 7.993755, 1.504938], [-1.411767, 11.883042, 1.504938], [2.973799, 4.062206, 0.0], [-0.103024, 7.811971, 0.0], [1.385064, 1.917858, 1.504938], [1.520453, 10.008525, 1.504938], [4.359147, 1.108296, 0.0], [-1.46156, 10.830242, 0.0], [-0.025392, 4.829126, 1.504938], [2.881826, 6.976373, 1.504938]]}}], "superlattice": {"thicknesses_A": {"β-Al₀.₂₅Ga₁.₇₅O₃": 10.5, "β-AlGaO₃": 10.2}, "atoms_held": [2, 5, 9, 12, 16, 19, 22, 25, 29, 32, 36, 39, 44, 47, 50, 53, 58, 61, 64, 67, 71, 74, 78, 81, 85, 88, 93, 96, 100, 103, 107, 110, 113, 116, 121, 124, 127, 130, 135, 138], "structure_before_relaxing_A": {"symbols": ["O", "O", "O", "O", "O", "O", "O", "O", "O", "O", "O", "O", "O", "O", "O", "O", "O", "O", "O", "O", "O", "O", "O", "O", "O", "O", "O", "O", "O", "O", "O", "O", "O", "O", "O", "O", "O", "O", "O", "O", "O", "O", "Al", "Al", "Al", "Al", "Ga", "Ga", "Ga", "Ga", "Ga", "Ga", "Ga", "Ga", "Ga", "Ga", "Ga", "Ga", "Ga", "Ga", "Ga", "Ga", "Ga", "Ga", "Ga", "Ga", "Ga", "Ga", "Ga", "Ga", "O", "O", "O", "O", "O", "O", "O", "O", "O", "O", "O", "O", "O", "O", "O", "O", "O", "O", "O", "O", "O", "O", "O", "O", "O", "O", "O", "O", "O", "O", "O", "O", "O", "O", "O", "O", "O", "O", "O", "O", "O", "O", "Al", "Al", "Al", "Al", "Al", "Al", "Al", "Al", "Al", "Al", "Al", "Al", "Al", "Al", "Ga", "Ga", "Ga", "Ga", "Ga", "Ga", "Ga", "Ga", "Ga", "Ga", "Ga", "Ga", "Ga", "Ga"], "cell": [[5.809, 0.0, 0.0], [-2.925066, 11.899769, 0.0], [0.0, 0.0, 20.779479]], "positions": [[0.160487, 1.993425, 0.0], [0.160487, 1.993425, 3.009877], [0.160487, 1.993425, 6.019754], [0.160487, 1.993425, 9.029631], [2.79136, 2.129432, 3.009877], [2.79136, 2.129432, 6.019754], [2.79136, 2.129432, 9.029631], [0.03143, 5.880489, 0.0], [0.03143, 5.880489, 3.009877], [0.03143, 5.880489, 6.019754], [0.03143, 5.880489, 9.029631], [2.842587, 5.92308, 3.009877], [2.842587, 5.92308, 6.019754], [2.842587, 5.92308, 9.029631], [0.115785, 9.829417, 0.0], [0.115785, 9.829417, 3.009877], [0.115785, 9.829417, 6.019754], [0.115785, 9.829417, 9.029631], [2.735962, 9.956781, 3.009877], [2.735962, 9.956781, 6.019754], [2.735962, 9.956781, 9.029631], [4.311138, 0.058715, 1.504938], [4.311138, 0.058715, 4.514815], [4.311138, 0.058715, 7.524692], [1.615019, 3.909708, 1.504938], [1.615019, 3.909708, 4.514815], [1.615019, 3.909708, 7.524692], [1.615019, 3.909708, 10.534569], [4.132336, 4.01775, 1.504938], [4.132336, 4.01775, 4.514815], [4.132336, 4.01775, 7.524692], [-1.324289, 7.877501, 1.504938], [-1.324289, 7.877501, 4.514815], [-1.324289, 7.877501, 7.524692], [-1.324289, 7.877501, 10.534569], [1.308981, 7.993755, 1.504938], [1.308981, 7.993755, 4.514815], [1.308981, 7.993755, 7.524692], [-1.411767, 11.883042, 1.504938], [-1.411767, 11.883042, 4.514815], [-1.411767, 11.883042, 7.524692], [-1.411767, 11.883042, 10.534569], [2.973799, 4.062206, 0.0], [2.973799, 4.062206, 3.009877], [2.973799, 4.062206, 6.019754], [2.973799, 4.062206, 9.029631], [-0.103024, 7.811971, 3.009877], [-0.103024, 7.811971, 6.019754], [-0.103024, 7.811971, 9.029631], [1.385064, 1.917858, 1.504938], [1.385064, 1.917858, 4.514815], [1.385064, 1.917858, 7.524692], [1.520453, 10.008525, 1.504938], [1.520453, 10.008525, 4.514815], [1.520453, 10.008525, 7.524692], [1.520453, 10.008525, 10.534569], [4.359147, 1.108296, 0.0], [4.359147, 1.108296, 3.009877], [4.359147, 1.108296, 6.019754], [4.359147, 1.108296, 9.029631], [-1.46156, 10.830242, 3.009877], [-1.46156, 10.830242, 6.019754], [-1.46156, 10.830242, 9.029631], [-0.025392, 4.829126, 1.504938], [-0.025392, 4.829126, 4.514815], [-0.025392, 4.829126, 7.524692], [2.881826, 6.976373, 1.504938], [2.881826, 6.976373, 4.514815], [2.881826, 6.976373, 7.524692], [2.881826, 6.976373, 10.534569], [0.203395, 1.934882, 11.998128], [0.203395, 1.934882, 14.925245], [0.203395, 1.934882, 17.852362], [2.757639, 2.091436, 11.998128], [2.757639, 2.091436, 14.925245], [2.757639, 2.091436, 17.852362], [2.757639, 2.091436, 0.0], [0.047462, 5.9645, 11.998128], [0.047462, 5.9645, 14.925245], [0.047462, 5.9645, 17.852362], [2.836473, 5.935269, 11.998128], [2.836473, 5.935269, 14.925245], [2.836473, 5.935269, 17.852362], [2.836473, 5.935269, 0.0], [0.126295, 9.808333, 11.998128], [0.126295, 9.808333, 14.925245], [0.126295, 9.808333, 17.852362], [2.680539, 9.964887, 11.998128], [2.680539, 9.964887, 14.925245], [2.680539, 9.964887, 17.852362], [2.680539, 9.964887, 0.0], [1.373939, 11.885154, 10.534569], [1.373939, 11.885154, 13.461686], [1.373939, 11.885154, 16.388803], [1.373939, 11.885154, 19.31592], [1.588828, 3.858448, 13.461686], [1.588828, 3.858448, 16.388803], [1.588828, 3.858448, 19.31592], [4.143072, 4.015002, 10.534569], [4.143072, 4.015002, 13.461686], [4.143072, 4.015002, 16.388803], [4.143072, 4.015002, 19.31592], [-1.259138, 7.884767, 13.461686], [-1.259138, 7.884767, 16.388803], [-1.259138, 7.884767, 19.31592], [1.295106, 8.041321, 10.534569], [1.295106, 8.041321, 13.461686], [1.295106, 8.041321, 16.388803], [1.295106, 8.041321, 19.31592], [1.509995, 0.014616, 13.461686], [1.509995, 0.014616, 16.388803], [1.509995, 0.014616, 19.31592], [2.954693, 4.054115, 11.998128], [2.954693, 4.054115, 14.925245], [2.954693, 4.054115, 17.852362], [-0.070759, 7.845654, 11.998128], [-0.070759, 7.845654, 14.925245], [-0.070759, 7.845654, 17.852362], [-0.070759, 7.845654, 0.0], [1.391774, 1.89577, 10.534569], [1.391774, 1.89577, 13.461686], [1.391774, 1.89577, 16.388803], [1.391774, 1.89577, 19.31592], [1.49216, 10.003999, 13.461686], [1.49216, 10.003999, 16.388803], [1.49216, 10.003999, 19.31592], [4.36664, 1.090225, 11.998128], [4.36664, 1.090225, 14.925245], [4.36664, 1.090225, 17.852362], [-1.482705, 10.809544, 11.998128], [-1.482705, 10.809544, 14.925245], [-1.482705, 10.809544, 17.852362], [-1.482705, 10.809544, 0.0], [-0.020172, 4.85966, 10.534569], [-0.020172, 4.85966, 13.461686], [-0.020172, 4.85966, 16.388803], [-0.020172, 4.85966, 19.31592], [2.904107, 7.040109, 13.461686], [2.904107, 7.040109, 16.388803], [2.904107, 7.040109, 19.31592]]}, "structure_after_relaxing_A": {"symbols": ["O", "O", "O", "O", "O", "O", "O", "O", "O", "O", "O", "O", "O", "O", "O", "O", "O", "O", "O", "O", "O", "O", "O", "O", "O", "O", "O", "O", "O", "O", "O", "O", "O", "O", "O", "O", "O", "O", "O", "O", "O", "O", "Al", "Al", "Al", "Al", "Ga", "Ga", "Ga", "Ga", "Ga", "Ga", "Ga", "Ga", "Ga", "Ga", "Ga", "Ga", "Ga", "Ga", "Ga", "Ga", "Ga", "Ga", "Ga", "Ga", "Ga", "Ga", "Ga", "Ga", "O", "O", "O", "O", "O", "O", "O", "O", "O", "O", "O", "O", "O", "O", "O", "O", "O", "O", "O", "O", "O", "O", "O", "O", "O", "O", "O", "O", "O", "O", "O", "O", "O", "O", "O", "O", "O", "O", "O", "O", "O", "O", "Al", "Al", "Al", "Al", "Al", "Al", "Al", "Al", "Al", "Al", "Al", "Al", "Al", "Al", "Ga", "Ga", "Ga", "Ga", "Ga", "Ga", "Ga", "Ga", "Ga", "Ga", "Ga", "Ga", "Ga", "Ga"], "cell": [[5.809, 0.0, 0.0], [-2.925066, 11.899769, 0.0], [0.0, 0.0, 20.779479]], "positions": [[0.181238, 1.959539, -0.03876], [0.160666, 1.988861, 3.006077], [0.160487, 1.993425, 6.019754], [0.194927, 1.973238, 9.080298], [2.788504, 2.130851, 3.004778], [2.79136, 2.129432, 6.019754], [2.774904, 2.11898, 9.068141], [0.041813, 5.952496, 0.030965], [0.034525, 5.89115, 3.018159], [0.03143, 5.880489, 6.019754], [0.034223, 5.887996, 9.013721], [2.848377, 5.933788, 3.004052], [2.842587, 5.92308, 6.019754], [2.84142, 5.926941, 9.022826], [0.112026, 9.792959, -0.027368], [0.115584, 9.824303, 3.005809], [0.115785, 9.829417, 6.019754], [0.115034, 9.83333, 9.025969], [2.73526, 9.940797, 3.002615], [2.735962, 9.956781, 6.019754], [2.748865, 9.948804, 9.029222], [4.308332, 0.053879, 1.514468], [4.311138, 0.058715, 4.514815], [4.319519, 0.067573, 7.527593], [1.608822, 3.908661, 1.505148], [1.615019, 3.909708, 4.514815], [1.612923, 3.905247, 7.526751], [1.594747, 3.861085, 10.516312], [4.140559, 4.018247, 1.51151], [4.132336, 4.01775, 4.514815], [4.132166, 4.005031, 7.524627], [-1.291494, 7.878637, 1.450843], [-1.324289, 7.877501, 4.514815], [-1.325706, 7.879163, 7.525648], [-1.29338, 7.879309, 10.571511], [1.295973, 7.994362, 1.45956], [1.308981, 7.993755, 4.514815], [1.307883, 7.998795, 7.526591], [-1.416404, 11.867478, 1.510511], [-1.411767, 11.883042, 4.514815], [-1.407328, 11.888423, 7.516568], [-1.409271, 11.928716, 10.511084], [2.965272, 4.060984, 0.022772], [2.973866, 4.064387, 3.00928], [2.973799, 4.062206, 6.019754], [2.965106, 4.056204, 9.023686], [-0.108797, 7.819234, 2.99624], [-0.103024, 7.811971, 6.019754], [-0.108215, 7.820038, 9.035268], [1.374241, 1.907018, 1.492398], [1.385064, 1.917858, 4.514815], [1.37822, 1.916709, 7.537766], [1.520993, 10.006375, 1.490129], [1.520453, 10.008525, 4.514815], [1.52275, 10.01305, 7.527986], [1.524312, 10.012, 10.530573], [4.361272, 1.097472, 0.005591], [4.355346, 1.110718, 3.012191], [4.359147, 1.108296, 6.019754], [4.369468, 1.12769, 9.027691], [-1.464725, 10.824025, 3.015096], [-1.46156, 10.830242, 6.019754], [-1.457932, 10.849556, 9.027866], [-0.023895, 4.855947, 1.505867], [-0.025392, 4.829126, 4.514815], [-0.029234, 4.827946, 7.520033], [2.894958, 7.001125, 1.50593], [2.881826, 6.976373, 4.514815], [2.878529, 6.981746, 7.519902], [2.895102, 7.000411, 10.514075], [0.215651, 1.947809, 11.995036], [0.203395, 1.934882, 14.925245], [0.203935, 1.932667, 17.848807], [2.761152, 2.100815, 11.992933], [2.757639, 2.091436, 14.925245], [2.760377, 2.0938, 17.852512], [2.775745, 2.112516, -0.024363], [0.043096, 5.947565, 11.980059], [0.047462, 5.9645, 14.925245], [0.048717, 5.959701, 17.8576], [2.832022, 5.919775, 11.993358], [2.836473, 5.935269, 14.925245], [2.837951, 5.937845, 17.856398], [2.838335, 5.927816, 0.019767], [0.112329, 9.802761, 12.037118], [0.126295, 9.808333, 14.925245], [0.124147, 9.808017, 17.853615], [2.718699, 9.970127, 12.05174], [2.680539, 9.964887, 14.925245], [2.680175, 9.969935, 17.849458], [2.705827, 9.962165, -0.04256], [1.384084, 11.949277, 10.506056], [1.377141, 11.895467, 13.451742], [1.373939, 11.885154, 16.388803], [1.36999, 11.88337, 19.326769], [1.589392, 3.85927, 13.462003], [1.588828, 3.858448, 16.388803], [1.59091, 3.865657, 19.319555], [4.135316, 4.016838, 10.509028], [4.143856, 4.011674, 13.456736], [4.143072, 4.015002, 16.388803], [4.143755, 4.026579, 19.326904], [-1.257266, 7.865927, 13.467302], [-1.259138, 7.884767, 16.388803], [-1.255828, 7.865845, 19.318368], [1.297479, 7.996517, 10.560523], [1.295415, 8.034501, 13.46411], [1.295106, 8.041321, 16.388803], [1.29577, 8.031711, 19.317065], [1.51756, 0.028512, 13.466399], [1.509995, 0.014616, 16.388803], [1.514409, 0.024978, 19.326772], [2.957399, 4.052424, 11.987745], [2.954693, 4.054115, 14.925245], [2.957777, 4.06096, 17.857535], [-0.073854, 7.830976, 12.00871], [-0.070759, 7.845654, 14.925245], [-0.072033, 7.838318, 17.85338], [-0.074949, 7.830123, 0.004408], [1.403805, 1.915798, 10.529751], [1.394714, 1.904639, 13.465794], [1.391774, 1.89577, 16.388803], [1.398734, 1.90835, 19.305072], [1.490262, 10.007186, 13.4733], [1.49216, 10.003999, 16.388803], [1.486646, 9.997728, 19.305801], [4.376392, 1.115386, 11.996125], [4.36664, 1.090225, 14.925245], [4.367489, 1.086936, 17.857509], [-1.462449, 10.836785, 11.994877], [-1.482705, 10.809544, 14.925245], [-1.483247, 10.816819, 17.859664], [-1.469129, 10.811209, 0.007042], [-0.020711, 4.836778, 10.515232], [-0.02048, 4.860183, 13.458373], [-0.020172, 4.85966, 16.388803], [-0.017122, 4.862706, 19.329886], [2.902631, 7.032773, 13.455053], [2.904107, 7.040109, 16.388803], [2.904155, 7.032248, 19.330174]]}}, "run_times": ["r²SCAN relaxation of a strained layer in the DFT code, 2 runs (20 atoms): 23 to 64 s each on 16 vCPUs (AMD EPYC).", "r²SCAN bands and permittivity of a strained layer in the DFT code, 2 runs (20 atoms): 193 to 416 s each on 16 vCPUs (AMD EPYC).", "r²SCAN, HSE06, dielectric-dependent hybrid and spin–orbit levels of a strained layer in the DFT code, 2 runs (20 atoms): 45 to 196 s each on 16 vCPUs (AMD EPYC, Intel Xeon).", "r²SCAN relaxation of the superlattice (140 atoms): 92 s on 16 vCPUs (AMD EPYC)."]}